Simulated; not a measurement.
{"formula": "Mg3Hf2ZrN6", "space_group": "C2/m", "property": "Seebeck coefficient against doping and temperature", "of": {"carriers": "electrons"}, "method": {"name": "Boltzmann equation at a constant relaxation time, on r²SCAN's bands with spin–orbit coupling", "program": "The DFT code and BoltzTraP2 26.3.1", "known_error": "In our only tests with gaps over 1 eV in r²SCAN, on three oxides and TiCoSb, whose gaps reach 2.2 eV, it fell short of all 14 measured coefficients, typically by a third."}, "notes": ["BoltzTraP2 interpolated the bands from 625 k-points that symmetry leaves distinct, and misses further points near the edges by about 2 meV.", "Each mass is that of one parabolic band with as many electrons and the same conductivity or Seebeck coefficient.", "The values without an axis are for grains of all orientations side by side. In so low a symmetry the axes are the conductivity's principal ones, which are found anew at each doping and temperature.", "While one sign of carrier conducts, the coefficient depends on how the relaxation time changes with energy, and not on its length. The second set of values has scattering in proportion to the density of states, which in doped crystals missed measurements by more, nearly always falling short, and sometimes had the wrong sign.", "The highest power factor is sought among the dopings of 10¹⁷ to 10²¹ per cm³ that give the coefficient the carriers' own sign, and leave the Fermi level within 0.5 eV of the gap.", "Doping only moves the Fermi level in the static crystal's bands, which is crude at 10²¹ per cm³. Phonon drag and polarons are left out, and whether the crystal can be so doped or so heated isn't calculated.", "The remaining notes are on the crystal's structure and ground state.", "The gap in r²SCAN is typically 20 to 30% too narrow, by our tests."], "structure": {"cell": {"a": 5.529, "b": 9.576, "c": 5.443, "beta": 109.79}, "sites": [["Mg", "2a", 0, 0, 0], ["Mg", "4g", 0, 0.333, 0], ["Hf", "4h", 0, 0.1667, 0.5], ["Zr", "2d", 0, 0.5, 0.5], ["N", "4i", 0.2437, 0, 0.7377], ["N", "8j", 0.2468, 0.3322, 0.7372]], "relaxed_in": "r²SCAN", "starting_structure": "a calculated one from the Alexandria database"}, "values": {"net_doping_per_cm3": [1e+18, 1e+19, 1e+20, 1e+21], "seebeck_coefficient_microvolt_per_K": {"300 K": [-493, -297, -123, -32], "600 K": [-584, -387, -198, -62], "900 K": [-638, -440, -248, -89]}, "seebeck_coefficient_with_scattering_by_density_of_states_microvolt_per_K": {"300 K": [-442, -249, -88, -17], "600 K": [-533, -336, -153, -34], "900 K": [-586, -388, -198, -52]}, "seebeck_coefficient_by_axis_microvolt_per_K": {"best conducting": {"300 K": [-492, -297, -123, -32], "600 K": [-584, -388, -199, -61], "900 K": [-639, -441, -248, -92]}, "second": {"300 K": [-493, -297, -123, -32], "600 K": [-585, -387, -198, -64], "900 K": [-639, -441, -248, -88]}, "third": {"300 K": [-492, -297, -123, -31], "600 K": [-583, -386, -197, -61], "900 K": [-637, -439, -246, -87]}}, "conductivity_over_relaxation_time_1e18_per_ohm_m_s": {"300 K": [0.074, 0.74, 7.2, 63], "600 K": [0.071, 0.71, 7.0, 62], "900 K": [0.068, 0.68, 6.7, 61]}, "conductivity_over_relaxation_time_by_axis_1e18_per_ohm_m_s": {"best conducting": {"300 K": [0.077, 0.77, 7.5, 68], "600 K": [0.074, 0.74, 7.3, 66], "900 K": [0.071, 0.71, 7.0, 64]}, "second": {"300 K": [0.077, 0.76, 7.5, 65], "600 K": [0.074, 0.74, 7.2, 65], "900 K": [0.071, 0.71, 7.0, 64]}, "third": {"300 K": [0.068, 0.68, 6.6, 56], "600 K": [0.065, 0.65, 6.4, 56], "900 K": [0.062, 0.62, 6.1, 54]}}, "undoped_seebeck_coefficient_microvolt_per_K": {"900 K": -426}, "undoped_seebeck_coefficient_with_scattering_by_density_of_states_microvolt_per_K": {"900 K": -737}, "undoped_seebeck_coefficient_by_axis_microvolt_per_K": {"best conducting": {"900 K": -464}, "second": {"900 K": -463}, "third": {"900 K": -347}}, "undoped_conductivity_over_relaxation_time_1e18_per_ohm_m_s": {"900 K": 0.0014}, "undoped_conductivity_over_relaxation_time_by_axis_1e18_per_ohm_m_s": {"best conducting": {"900 K": 0.0014}, "second": {"900 K": 0.0014}, "third": {"900 K": 0.0013}}, "undoped_carriers_of_each_sign_per_cm3": {"900 K": 1.4e+16}, "fermi_level_above_the_conduction_band_bottom_eV": {"300 K": [-0.08, -0.02, 0.07, 0.33], "600 K": [-0.22, -0.1, 0.04, 0.32], "900 K": [-0.38, -0.2, -0.01, 0.31]}, "conductivity_mass_in_electron_masses": {"300 K": [0.38, 0.38, 0.39, 0.45], "600 K": [0.4, 0.4, 0.41, 0.45], "900 K": [0.41, 0.41, 0.42, 0.46]}, "seebeck_mass_in_electron_masses": {"300 K": [0.99, 0.99, 1.0, 1.1], "600 K": [1.0, 1.0, 1.0, 1.1], "900 K": [1.0, 1.0, 1.0, 1.0]}, "highest_power_factor_over_relaxation_time_1e10_W_per_m_K2_s": {"300 K": 11, "600 K": 30, "900 K": 54}, "doping_at_that_power_factor_per_cm3": {"300 K": 8e+19, "600 K": 3e+20, "900 K": 4e+20}, "seebeck_coefficient_at_that_power_factor_microvolt_per_K": {"300 K": -135, "600 K": -133, "900 K": -139}, "gap_of_these_bands_eV": 1.5}, "ground_state": {"method": "r²SCAN", "program": "dft", "energy_above_hull_meV_per_atom": 13, "magnetic_order": "none"}, "notes_on_the_results": {"notes": ["The bands have a gap of 1.50 eV, against a gap of 1.52 eV without spin–orbit coupling.", "Within 0.3 eV of their bottom, the conduction bands have minima at the zone-boundary point k = (0.5, 0.5, −0.5) (2 valleys) and at the zone-boundary point k = (0, 1, 0) (one valley). Here k is in the reciprocal axes of the conventional cell. Valleys with a barrier of under 15 meV between them count as one.", "The undoped values hang on the gap, and the coefficient above all on the assumption that electrons and holes have the same relaxation time. At 900 K they hold only for a perfect crystal, since a real one's defects can outnumber so few carriers. At 300 and 600 K the gap is too wide for the sums to give them."]}, "run_times": {"this_property": ["r²SCAN+SOC single point with band energies, 3 runs (12 atoms, 80 k-points): from 25 s (bands at 94 k-points) to 52 s (bands at 305 k-points) on 16 vCPUs, summing to 1.8 min.", "BoltzTraP2, band interpolation and Boltzmann transport (12 atoms, 9 bands, 625 irreducible k-points): 8 s on 4 vCPUs (Intel Xeon).", "BoltzTraP2, band interpolation and search for valleys (12 atoms, 9 bands, 625 irreducible k-points): 5 s on 4 vCPUs (Intel Xeon).", "Together these used 29 vCPU-minutes."]}}